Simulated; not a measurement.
{"formula": "PdNb4Se8", "space_group": "P6_3/mmc", "property": "optical response and colour of a metal", "method": {"name": "r²SCAN", "program": "dft", "known_error": "In our tests on 21 metals, its reflectance near 633 nm missed the measured one by 4 percentage points in the median, but by 19 to 28 in copper, TiN and AuAl₂, and in an earlier test by 38 in VN."}, "notes": ["The spectrum is that of independent particles, without local fields or spin–orbit coupling. The free electrons' damping isn't calculated, but taken as 0.1 eV. The transitions between bands are smeared by 0.1 eV, and their lifetimes, which would smooth peaks and dips, are left out.", "A reflectance is a flat surface's at normal incidence, and the colour is that of its mirror reflection in daylight. They and ε are means over polarisations. The film is free-standing and has that mean ε, and the sunlight is AM1.5G. The sphere is far smaller than the wavelength, and a value for a range is a mean over photon energy.", "The lowest plasmon is taken as the first energy at which ε₁ rises through zero with an ε₂ under 2, or under 5 if that zero is sharp. The strongest peak of energy loss can lie far higher. Over 8 eV ε₁ often grazes zero, so the plasmon can be many eV wide, and another zero could have counted. Its energy hasn't been tested against measurement."], "values": {"unscreened_plasma_energy_of_free_electrons_eV": 1.92, "least_unscreened_plasma_energy_over_polarisations_eV": 1.84, "polarisation_of_plasmon_and_onset": "along c", "lowest_plasmon_eV": 20.93, "interband_onset_eV": null, "reflectance_percent": {"450 nm": 42, "550 nm": 37, "633 nm": 33, "650 nm": 33}, "permittivity_at_633_nm": {"ε1": 11, "ε2": 7.5}, "interband_ε2": {"0.5 eV": 35, "0.75 eV": 24, "1 eV": 15, "1.25 eV": 5.6, "1.5 eV": 4.3, "2 eV": 7.4, "3 eV": 11, "5 eV": 10}, "colour_CIELAB": {"L*": 67, "a*": -3, "b*": -6, "C*": 7}, "sunlight_absorbed_by_an_opaque_piece_percent": 61, "daylight_through_a_10_nm_film_percent": 39, "width_of_hyperbolic_range_eV": 0.0, "absorption_of_a_small_sphere_in_water_um2_per_um3": {"400 to 700 nm": 9.7, "700 to 1350 nm": 8.4}, "mean_interband_ε2_from_800_to_2500_nm": 15}, "structure": {"cell": {"a": 7.005, "c": 12.871}, "sites": [["Pd", "2a", 0, 0, 0], ["Nb", "2b", 0, 0, 0.25], ["Nb", "6h", 0.4891, 0.9782, 0.25], ["Se", "4f", "1/3", "2/3", 0.1135], ["Se", "12k", 0.1694, 0.3388, 0.6249]], "relaxed_in": "r²SCAN", "starting_structure": "a guess, made by putting other elements into another crystal's structure, and relaxing or resizing it with learned potentials"}, "ground_state": {"method": "r²SCAN", "program": "dft", "energy_above_hull_meV_per_atom": 0, "magnetic_order": "none"}, "notes_on_the_results": {"notes": ["The free electrons' plasma energy is 1.92 eV (1.8 across c and 2.1 along c). The plasmon is given for light polarised along c, where the crystal conducts best. That polarisation's ε₁ first rises through zero at 0.47 eV, but with an ε₂ of 37 that is too damped to count as a plasmon. The lowest zero that is sharp, or has little loss, is the plasmon at 20.93 eV.", "Up to 8 eV, the mean ε₂ of the transitions between bands has local peaks of 14 at 2.7 eV and 13 at 4.7 eV. For light polarised along c, the ε₂ of the transitions between bands is already over 1 at 0.3 eV, the lowest energy that is looked at, so no onset is given. A clear window, in which it stays under 1 just above the plasmon, is looked for only where the plasmon lies under 5 eV.", "At 633 nm, by axis, ε is 13 + 9.5i across c and 5.5 + 3.5i along c. Depending on the polarisation, it reflects 38% across c and 21% along c, a contrast of 17 points.", "Between 0.5 and 5 eV, a small sphere of it in water absorbs with its most prominent peak at 1.16 eV, where its cross-section for each volume is 14 μm² per μm³ and ε is 0.03 + 6.6i for the polarisation that absorbs most. By 5 eV that cross-section has risen further, to 47. The sphere's plasmon needs ε₁ near −3.5 and a small ε₂.", "From 4.82 eV to 5.46 eV, ε₁ is negative for one polarisation and positive for another, and that is the widest of several such stretches. But to count as hyperbolic it has to be larger in size than ε₂ in both, and no such range is 0.05 eV wide. Within that stretch it comes nearest at 5.28 eV, where ε is −0.84 + 8.2i across c and 4.7 + 11i along c."]}, "run_times": {"this_property": ["r²SCAN single point with independent-particle optics (26 atoms, 144 k-points, 405 bands, k·p interpolation between the k-points): 2.5 min on 16 vCPUs (Intel Xeon)."]}}